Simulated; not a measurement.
{"formula": "Sr2CuAu6Si", "space_group": "R-3m", "property": "optical response and colour of a metal", "method": {"name": "r²SCAN", "program": "dft", "known_error": "In our tests on 21 metals, its reflectance near 633 nm missed the measured one by 4 percentage points in the median, but by 19 to 28 in copper, TiN and AuAl₂, and in an earlier test by 38 in VN."}, "notes": ["The spectrum is that of independent particles, without local fields or spin–orbit coupling. The free electrons' damping isn't calculated, but taken as 0.1 eV. The transitions between bands are smeared by 0.1 eV, and their lifetimes, which would smooth peaks and dips, are left out.", "A reflectance is a flat surface's at normal incidence, and the colour is that of its mirror reflection in daylight. They and ε are means over polarisations. The film is free-standing and has that mean ε, and the sunlight is AM1.5G. The sphere is far smaller than the wavelength, and a value for a range is a mean over photon energy.", "r²SCAN puts the filled d bands of Au too high, so any transitions from them begin too low, in a true metal by some tenths of an eV.", "The lowest plasmon is taken as the first energy at which ε₁ rises through zero with an ε₂ under 2, or under 5 if that zero is sharp. The strongest peak of energy loss can lie far higher. Over 8 eV ε₁ often grazes zero, so the plasmon can be many eV wide, and another zero could have counted. Its energy hasn't been tested against measurement."], "structure": {"cell": {"a": 6.645, "c": 17.59}, "sites": [["Sr", "6c", 0, 0, 0.2818], ["Cu", "3a", 0, 0, 0], ["Au", "18h", 0.1435, 0.8565, 0.1077], ["Si", "3b", 0, 0, 0.5]], "relaxed_in": "r²SCAN", "starting_structure": "a calculated one from the Alexandria database"}, "values": {"unscreened_plasma_energy_of_free_electrons_eV": 4.92, "least_unscreened_plasma_energy_over_polarisations_eV": 3.77, "polarisation_of_plasmon_and_onset": "across c", "lowest_plasmon_eV": 9.6, "interband_onset_eV": null, "reflectance_percent": {"450 nm": 54, "550 nm": 51, "633 nm": 60, "650 nm": 62}, "permittivity_at_633_nm": {"ε1": -7.2, "ε2": 12}, "interband_ε2": {"0.5 eV": 46, "0.75 eV": 27, "1 eV": 23, "1.25 eV": 19, "1.5 eV": 19, "2 eV": 11, "3 eV": 7.5, "5 eV": 4.4}, "plasmonic_quality_−ε1/ε2_at_633_nm": 0.6, "colour_CIELAB": {"L*": 78, "a*": 6, "b*": 0, "C*": 6}, "sunlight_absorbed_by_an_opaque_piece_percent": 38, "daylight_through_a_10_nm_film_percent": 36, "width_of_hyperbolic_range_eV": 0.0, "absorption_of_a_small_sphere_in_water_um2_per_um3": {"400 to 700 nm": 25, "700 to 1350 nm": 6.4}, "mean_interband_ε2_from_800_to_2500_nm": 25}, "ground_state": {"method": "r²SCAN", "program": "dft", "energy_above_hull_meV_per_atom": 72, "magnetic_order": "none"}, "notes_on_the_results": {"notes": ["The free electrons' plasma energy is 4.92 eV (5.4 across c and 3.8 along c). The plasmon is given for light polarised across c, where the crystal conducts best. That polarisation's ε₁ first rises through zero at 7.16 eV, but with an ε₂ of 2.8 that is too damped to count as a plasmon. With such a loss a zero counts only if its width is under a fifth of its energy, and this one's width is 4.46 eV. The lowest zero that is sharp, or has little loss, is the plasmon at 9.60 eV.", "For light polarised across c, the ε₂ of the transitions between bands is already over 1 at 0.3 eV, the lowest energy that is looked at, so no onset is given. A clear window, in which it stays under 1 just above the plasmon, is looked for only where the plasmon lies under 5 eV.", "At 633 nm, depending on the polarisation, it reflects 62% across c and 57% along c, a contrast of 4 points by the unrounded values.", "The absorption of a small sphere of it in water has no strong, clear peak between 0.5 and 5 eV, but rises to 76 μm² per μm³ by 5 eV. The sphere's plasmon needs ε₁ near −3.5 and a small ε₂.", "From 4.55 eV to 7.16 eV, ε₁ is negative for one polarisation and positive for another. But to count as hyperbolic it has to be larger in size than ε₂ in both, and no such range is 0.05 eV wide. Within that stretch it comes nearest at 5.32 eV, where ε is −0.70 + 4.2i across c and 0.62 + 4.1i along c.", "The remaining notes are on the crystal's structure and ground state.", "The crystal's relaxation began in space group C2/m with 10 atoms in the primitive cell, and ended within 0.03 Å of the higher symmetry of space group R-3m."]}, "run_times": {"this_property": ["r²SCAN single point with independent-particle optics (10 atoms, 288 k-points, 144-point k-mesh for the optics, 155 bands, k·p interpolation between the k-points): 45 s on 16 vCPUs (Intel Xeon)."]}}